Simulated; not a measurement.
{"formula": "CrNbO4", "space_group": "Pbcn", "property": "relaxed structure and formation energy", "method": {"name": "r²SCAN+U (U = 1 eV on Cr)", "program": "dft", "known_error": "On oxides and halides with a U in our tests, it missed measured formation enthalpies by 0.03 eV per atom and volumes by 1% on average. Its competing phases and elements may have used any of our builds. Put on one zero, their energies agreed within 0.13 meV per atom in nine of ten, but about one magnetic run in fifty ended in another state."}, "notes": ["A learned potential took the relaxation's first steps, and DFT finished it. No distortion of lower symmetry was looked for, except any that an order of spins or orbitals brings, so the crystal may be unstable against one.", "The hull is built from a list of measured and predicted phases of these elements, in the same method. Most of those were relaxed by a learned potential and then loosely by DFT, which in a few left the potential's cell as it was.", "The energies of the metals with a U, and of O₂, F₂ and Cl₂, each have a shift that is fitted to measured formation enthalpies.", "A label such as O1 counts that element's sites, in the structure's order.", "The formation energy is relative to Cr's fitted energy, bcc Nb and O₂'s fitted energy.", "In our tests on oxides, the gap in r²SCAN with a U missed measured ones by 0.5 eV on average, and was about as often too wide as too narrow.", "r²SCAN+U can choose the wrong magnetic order, or give one to a crystal that really has none."], "structure": {"cell": {"a": 4.659, "b": 5.579, "c": 9.946}, "sites": [["Cr", "4a", 0, 0, 0], ["Nb", "4c", 0, 0.3449, 0.25], ["O", "8d", 0.2172, 0.2689, 0.0867], ["O", "8d", 0.2232, 0.0394, 0.3338]], "relaxed_in": "r²SCAN+U (U = 1 eV on Cr)", "before_relaxation": {"source": "a calculated one from the Alexandria database", "space_group": "Pbcn", "cell": {"a": 4.73, "b": 5.685, "c": 10.106}, "sites": [["Cr", "4a", 0, 0, 0], ["Nb", "4c", 0, 0.3457, 0.25], ["O", "8d", 0.2151, 0.2696, 0.0866], ["O", "8d", 0.2235, 0.0402, 0.3332]]}}, "values": {"formation_energy_eV_per_atom": -2.756, "energy_above_hull_meV_per_atom": 0, "band_gap_eV": 2.16, "gap_is_direct": false, "least_direct_gap_eV": 2.34, "density_g_per_cm3": 5.37, "volume_Å3_per_atom": 10.77, "magnetic_order": "ferromagnetic", "kind_of_order_is_decided_in_this_method": true, "net_moment_μB_per_formula_unit": 3.0, "dimensions_of_bonding": 3, "is_polar": false, "nearest_neighbours_Å": {"Nb–O": 1.88, "Cr–O": 1.97}, "neighbours": {"Cr": "6 O (2 at 1.97, 2 at 2.00 and 2 at 2.04 Å) [CrO₆ octahedron, angles 80 to 100°]", "Nb": "6 O (2 at 1.88, 2 at 1.96 and 2 at 2.16 Å) [NbO₆ octahedron, uneven bonds, angles 76 to 110°]", "O1": "1 Nb at 1.96 Å and 2 Cr at 2.00 and 2.04 Å", "O2": "2 Nb at 1.88 and 2.16 Å and 1 Cr at 1.97 Å"}, "shortest_distances_of_other_pairs_Å": {"Cr–Nb": 3.14, "Cr–Cr": 3.63, "Nb–Nb": 3.63}, "lowest_mixture_of_other_formulas": [{"formula": "Nb2O5", "space_group": "C2/c", "share_of_atoms": 0.583, "formation_energy_eV_per_atom": -2.995, "structure_is_from": "the Materials Project"}, {"formula": "Cr2O3", "space_group": "R-3c", "share_of_atoms": 0.417, "formation_energy_eV_per_atom": -2.375, "structure_is_from": "the Materials Project"}], "energy_above_that_mixture_meV_per_atom": -20}, "measured": ["Measured on CrNbO4 (alloy, P42/mnm): band gap 2.39 eV (UV-vis diffuse reflectance)."], "notes_on_the_results": {"notes": ["Through its 6 O, Cr shares edges with 2 Nb, and corners with 4 Cr (Cr–O–Cr 128°) and 4 Nb. Through its 6 O, Nb shares edges with 2 Cr, and corners with 4 Cr and 4 Nb (Nb–O–Nb 128°).", "Another structure of this formula, one from Alexandria in space group C2/m, lies 2 meV per atom above the crystal, which counts as a tie, and its volume is about 16% larger.", "Occupations of the d shells' natural orbitals, out of 1 for each spin, with U = 1 eV on Cr: Cr, majority 0.98 × 2, 0.97, 0.31, 0.30 and minority 0.23, 0.22, 0.09, 0.08, 0.07.", "The band gap is indirect, from Γ to a point near k = (0.36, 0.42, 0.25). Both edges of the gap belong to the majority spin. The least direct gap within one spin lies at Γ. Here k is in the reciprocal axes of the conventional cell."]}, "run_times": {"relaxation_and_ground_state": ["The learned potential PET-OMat, first guess at the structure, which DFT may not use (24 atoms): 11 s on 4 vCPUs (AMD EPYC).", "r²SCAN+U single point, 8 runs (24 atoms): from 13 s (40 k-points, light settings) to 21 s (48 k-points, spin-polarised, light settings) on 4 vCPUs (AMD EPYC), summing to 2.3 min.", "r²SCAN+U single point, 16 runs (spin-polarised): from 10 s (24 atoms, 40 k-points, light settings) to 46 s (48 atoms, 84 k-points) on 16 vCPUs (AMD EPYC), summing to 5.3 min.", "r²SCAN+U relaxation (24 atoms, 40 k-points, spin-polarised, 6 steps): 15 s on 16 vCPUs (AMD EPYC).", "r²SCAN+U single point with band energies, 2 runs (24 atoms, 168 k-points, spin-polarised): 20 s (bands at 15 k-points) and 36 s (bands at 80 k-points) on 16 vCPUs (AMD EPYC).", "Together these used 1.9 vCPU-hours."]}}